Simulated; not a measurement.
{"material": "amorphous Sb₅₃Se₄₇", "family": "infrared chalcogenide glasses", "design": {"base": "Sb", "second": "Se", "second_percent": 47, "third": null, "third_percent": 0, "fourth": null, "fourth_percent": 0}, "nominal_atomic_percent": {"Sb": 53.0, "Se": 47.0}, "method": "A learned potential (a NEP) cooled 6 melts of about 100 atoms (starting temperature 1200 K) at 0.7 K/ps, under 0.3 GPa, and another, PET-MAD, annealed them. r²SCAN+rVV10 then relaxed each glass's atoms and volume at 0 K. The melts were cooled under a load, which was chosen to bring six trial glasses near their measured densities. So fast a quench leaves more disorder than a real glass has, and the composition may really crystallise or unmix. VASP then calculated the cells in r²SCAN+rVV10 at one k-point, without spin. A learned potential proposes how the ions follow a strain or a field, and directions in which it slides are pinned. That can leave one cell's modulus a fifth too high. The moduli are Voigt's averages, an upper bound. Neighbours are counted within 0.4 Å of the sum of their covalent radii but not across four-membered rings, and their means are over the atoms. The mean bond length averages each kind of bond's median. The formation energy is from the elements' crystals and molecules, with no correction. The electrons' responses are plain r²SCAN's. The spectrum is of independent electrons on a finer mesh, with the empty bands raised by HSE06's shift. Tauc's line is fitted where α is 100,000 to 400,000 per cm. The index is at 1550 nm, from that spectrum alone. The index leaves out the defects' absorption, below the Tauc gap or under 0.25 eV in r²SCAN. A nearly gapless cell's index can be a fifth from the others'.", "check_against_measurements": {"summary": "Against measurements on chalcogenide films and glasses, this method's mean error, and its root-mean-square error in a change, were: density 3% low and 4% (32 cases, and 1 with no value); Young's modulus 14% low and 20% (32 cases); index 7% high and 11% (18 cases); dielectric constant κ 4% high and 24% (8 cases, and 2 with no value); Tauc gap 22% low and 29% (27 cases). Over amorphous materials of all sorts, they were 1% high and 2% for 50 bond lengths, and 1% high and 13% for 53 coordination numbers. Between like materials the Tauc gap did no better than predicting no change. There were too few cases to judge dielectric constant κ. No formation energy or thermal conductivity was compared.", "properties": {"density": {"bar": "met", "least_change_taken_as_resolved": "10%"}, "Young's modulus": {"bar": "missed, with an error in a change of 20%, against a bar of 13% and 44% for predicting no change", "least_change_taken_as_resolved": "22%"}, "refractive index": {"bar": "missed, with an error in a change of 11%, against a bar of 3.5% and 22% for predicting no change", "least_change_taken_as_resolved": "13%"}, "mean bond length": {"bar": "missed, with an error in a change of 2.7% among films, against a bar of 2% and 22% for predicting no change", "least_change_taken_as_resolved": "4%"}, "mean coordination number": {"bar": "missed, with an error in a change of 13% (15% among films), against a bar of 10% and 69% for predicting no change", "least_change_taken_as_resolved": "17%"}}, "failed": {"Tauc gap, between like materials": "an error in a change of 29%, against a bar of 9% and 24% for predicting no change"}}, "remarks": ["Tauc's line is fitted to the cells' mean r²SCAN spectrum of independent electrons, raised by that much, where α is 100,000 to 400,000 cm⁻¹."], "density_g_per_cm3": {"mean": 5.519, "standard_error": 0.034, "cells": 6}, "youngs_modulus_gpa": {"mean": 22.483, "standard_error": 0.664, "cells": 6}, "refractive_index": {"mean": 4.395, "standard_error": 0.121, "cells": 4}, "tauc_gap_ev": {"mean": 0.723, "standard_error": 0.035, "cells": 4}, "mean_coordination": {"mean": 2.657, "standard_error": 0.022, "cells": 6}, "mean_bond_length_angstrom": {"mean": 2.722, "standard_error": 0.003, "cells": 6}, "formation_energy_ev_per_atom": {"mean": -0.109, "standard_error": 0.003, "cells": 6}, "neighbours": {"Sb": {"Sb": {"number": 1.296, "median_distance_angstrom": 2.926}, "Se": {"number": 1.858, "median_distance_angstrom": 2.651}}, "Se": {"Sb": {"number": 2.096, "median_distance_angstrom": 2.651}}}, "spectrum": {"note": "Near and below the gap it includes the defect states that so fast a quench leaves.", "photon_energy_ev": [0.2, 0.7, 1.2, 1.7, 2.2, 2.7, 3.2, 3.7], "epsilon_2": [0.0, 2.24, 6.397, 10.999, 15.237, 17.247, 17.542, 15.925]}, "notes_on_the_results": {"remarks": ["Cell 1 gave no response to a field. Its gap in r²SCAN is under 0.25 eV, which is too narrow for a finite field.", "Cell 2 gave no response to a field. Its gap in r²SCAN is under 0.25 eV, which is too narrow for a finite field.", "Cell 4 gave no response to a field. The electrons didn't reach self-consistency.", "HSE06's highest filled and lowest empty levels at Γ, which may be a defect's, lie 0.46, 0.48, 0.62, 0.96 eV apart in the cells. It puts the six levels on each side of the gap 0.28 eV further apart, on average, than r²SCAN does.", "The cells' own indices are 4.351, 4.665, 4.473, 4.083, and those cells' mean density is 5.540 g/cm³.", "These cells' mean spectrum absorbs at the index's wavelength (α is about 20,000 cm⁻¹), so that figure is the real part."]}, "run_times": ["melt and quench on a learned NEP in LAMMPS, and an anneal on PET-MAD-S 1.6, 6 runs (98 to 102 atoms): 829 to 1,030 s each on 4 vCPUs (AMD EPYC).", "r²SCAN+rVV10 relaxation in VASP, 6 runs (98 to 102 atoms): 392 to 1,081 s each on 16 vCPUs (AMD EPYC, Intel Xeon).", "r²SCAN response to a field in VASP, with no result, 3 runs: 67 to 14,324 s each on 16 vCPUs (AMD EPYC, Intel Xeon).", "r²SCAN+rVV10 elastic constants in VASP, 6 runs (98 to 102 atoms): 808 to 1,235 s each on 16 vCPUs (AMD EPYC, Intel Xeon).", "HSE06 levels in VASP, 4 runs (98 to 102 atoms): 156 to 224 s each on 16 vCPUs (AMD EPYC, Intel Xeon).", "r²SCAN optical spectrum in VASP, 4 runs (98 to 102 atoms): 381 to 644 s each on 16 vCPUs (AMD EPYC, Intel Xeon).", "r²SCAN response to a field in VASP (98 atoms): 3,258 s on 16 vCPUs (AMD EPYC).", "r²SCAN+rVV10 force constants in VASP (98 atoms): 412 s on 16 vCPUs (AMD EPYC)."]}